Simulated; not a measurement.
{"formula": "TiV5", "space_group": "Cmmm", "property": "orbital make-up of the electronic states", "method": {"name": "r²SCAN, with Löwdin's projections of the states", "program": "our DFT code", "known_error": "In our tests on 61 crystals, our DFT code and VASP agreed within 0.05 eV on a centre and 1 point on a share nine times in ten, but another choice of orbitals often changes a share by 10 to 60% of itself, and typically moves a centre by 0.1 eV, or by 0.3 for an early metal's d and 0.7 for a metal's p."}, "notes": ["Our DFT code projects the states on free atoms' orbitals, made orthogonal by Löwdin's method, and our own script averages over energy, so counts and shares are approximate.", "A shell's centre is the mean energy of the middle 80% of its filled states, over all its element's atoms, and its marks are the means around their 10% and 90% points. Its count includes its share of the bonds, so a formally empty shell has one too.", "Energies are from the Fermi level, and states are counted down to −17 eV. A shell may have gaps between its marks, so its centre is a mean and needn't be a level. Weight in a distant band can pull a mark far out, and the centre too.", "Densities of states are of both spins, and are converged to about 5%, except beside narrow peaks and in dips. Those at the Fermi level are averaged over about 0.1 eV, so beside a steep edge they take in its tail.", "The rest of the states lies in shells that aren't named, such as most elements' outer s, or in no orbital, as between the atoms. Most metals' empty p shells aren't projected on, so their neighbours' counts and shares take in part of that weight.", "The remaining notes are on the crystal's structure and ground state.", "r²SCAN can give a metal moments that are too large, or that the real one lacks, and can choose the wrong order.", "r²SCAN's large moments on V made several metals' volumes over 5% too large in our tests."], "structure": {"cell": {"a": 4.322, "b": 12.985, "c": 3.06}, "sites": [["Ti", "2a", 0, 0, 0], ["V", "2c", 0.5, 0, 0.5], ["V", "4i", 0, 0.3333, 0], ["V", "4j", 0, 0.1741, 0.5]], "relaxed_in": "r²SCAN", "starting_structure": "a calculated one from the Alexandria database"}, "values": {"filled_shells": {"Ti 3d": {"electrons_per_atom": 3.0, "centre_eV": -1.55, "lower_mark_eV": -3.0, "upper_mark_eV": -0.3}, "V 3d": {"electrons_per_atom": 4.0, "centre_eV": -1.57, "lower_mark_eV": -2.9, "upper_mark_eV": -0.4}}, "states_at_the_fermi_level_per_eV_per_atom": 1.33, "mean_states_per_eV_per_atom_in_ranges_from_the_fermi_level": {"−1.5 to 0 eV": 1.49, "−0.3 to 0 eV": 1.31, "0 to 0.3 eV": 1.42, "0 to 1.5 eV": 0.93}, "shares_at_the_fermi_level_percent": {"V 3d": 75, "Ti 3d": 13, "the rest": 12}, "states_at_the_fermi_level_per_eV_per_atom_of_its_element": {"Ti 3d": 1.03, "V 3d": 1.2}}, "ground_state": {"method": "r²SCAN", "program": "our DFT code", "energy_above_hull_meV_per_atom": 18, "magnetic_order": "antiferromagnetic"}, "notes_on_the_results": {"notes": ["Within 1.5 eV of the Fermi level the density of states, per eV and atom and averaged over about 0.1 eV, is highest (2.41) at −1.40 eV. It stays above half of that from −1.68 to −0.73 eV, which reaches beyond those 1.5 eV. Within 1.5 eV of the Fermi level it is lowest (0.47) at +0.95 eV."]}, "run_times": {"this_property": ["Our DFT code, r²SCAN single point with density of states (12 atoms, 9×9×9 k-mesh, 16×16×16 k-mesh for the density of states, spin-polarised): 4.0 min on 16 vCPUs (Intel Xeon)."]}}